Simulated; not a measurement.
{"formula": "Y3Mg3PdCuAu", "space_group": "P-6", "property": "Bader charges", "method": {"name": "r²SCAN, with Bader's analysis of the density", "program": "our DFT code", "known_error": "In our tests on over 100 crystals, our DFT code's and VASP's mean charges of an element differed by 0.01 e in the median, and by about 0.3 e at most, in perchlorates, where our DFT code's match a calculation with all the electrons."}, "notes": ["A Bader charge is not an oxidation state: in a salt it's usually smaller, and in an alloy it also counts how the atoms share the space.", "Our own script averages the atoms' charges, and gives any maximum of the density on a bond between two like atoms of a non-metal or metalloid to those atoms.", "Electrons between the atoms, as in an electride, count as an atom's unless the density has a maximum there.", "The values leave out spin–orbit coupling."], "structure": {"cell": {"a": 7.593, "c": 3.941}, "sites": [["Y", "3j", 0.3266, 0.0771, 0], ["Mg", "3k", 0.0921, 0.665, 0.5], ["Pd", "1b", 0, 0, 0.5], ["Cu", "1c", "1/3", "2/3", 0], ["Au", "1f", "2/3", "1/3", 0.5]], "relaxed_in": "r²SCAN", "starting_structure": "a calculated one from the Open Quantum Materials Database"}, "values": {"mean_charges_e": {"Y": 1.58, "Mg": 1.29, "Pd": -2.79, "Cu": -3.05, "Au": -2.77}, "mean_basin_volumes_Å3": {"Y": 17.5, "Mg": 8.7, "Pd": 38.2, "Cu": 39.8, "Au": 40.1}}, "ground_state": {"method": "r²SCAN", "program": "our DFT code", "energy_above_hull_meV_per_atom": 1, "magnetic_order": "none"}, "run_times": {"this_property": ["Our DFT code, r²SCAN single point with Bader charges (9 atoms, 588 k-points): 37 s on 4 vCPUs (AMD EPYC)."]}}